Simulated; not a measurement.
{"formula": "Ga7AlAs8", "space_group": "F-43m", "property": "point defect", "of": {"defect": "C on As's site", "site": ["As", "16e", 0.3751, 0.3751, 0.3751]}, "method": {"name": "HSE06 supercell at one k-point, with the atoms relaxed from where r²SCAN left them after a search in PBEsol, and corrected for its size, with r²SCAN's changes of energy in a larger supercell of 128 atoms", "program": "VASP 6.6.1, with our DFT code for the band gap and the permittivities, and pydefect 0.10.1 for the correction", "known_error": "Only two deep acceptors' levels were checked, which were 0.06 and 0.13 eV deeper than measured; those tests had no larger supercell and no relaxation in the hybrid."}, "notes": ["Only the nearest neighbours are listed, so longer bonds may be left out. An element's sites are numbered in the order in which the structure lists them.", "A shallow level's depth isn't the hybrid's own, since the model takes its mass and permittivity from the study in r²SCAN."], "caution": "Some of these results are doubtful; see the notes after them.", "values": {"host_band_gap_eV": 1.46, "stable_charges": [0, -1], "transition_levels": [{"charges": "0/-1", "above_valence_band_eV": 0.04, "below_conduction_band_eV": 1.43, "kind": "shallow acceptor"}]}, "structure": {"cell": {"a": 11.337}, "sites": [["Ga", "4a", 0, 0, 0], ["Ga", "24g", 0.0002, 0.25, 0.25], ["Al", "4b", 0.5, 0.5, 0.5], ["As", "16e", 0.3751, 0.3751, 0.3751], ["As", "16e", 0.875, 0.875, 0.875]], "relaxed_in": "r²SCAN", "starting_structure": "an ordered model of a disordered alloy, made by putting other elements into a structure from the Materials Project or the Crystallography Open Database and relaxing it with the learned potential PET-OMat"}, "ground_state": {"method": "r²SCAN", "program": "our DFT code", "energy_above_hull_meV_per_atom": 1, "magnetic_order": "none"}, "notes_on_the_results": {"notes": ["Charges from +1 to −1 were calculated, in a supercell of 64 atoms whose images lie 11.3 Å apart. There, at one mean-value k-point, away from Γ, VASP relaxed 23 defect structures with PBEsol, and then, with r²SCAN, the best at each charge that the defect held. A relaxation stops, often at its first step in the second functional, once it is predicted to gain under 4 meV more in the first or 8 meV in the second, and that gain is counted. One that runs out of steps may have up to 50 meV left. The size correction (after Kumagai and Oba) uses a static permittivity of 13.1. Each of two sites of As had its own search through the charges. The numbers here are for the site As1, on which the defect costs least in r²SCAN, to within 0.05 eV, at a charge of −1.", "VASP then relaxed the perfect cell and three of the defect's structures in HSE06, on the same lattice. The perfect cell's atoms hardly moved. The valence-band top is the perfect cell's highest level, moved by r²SCAN's step from its k-point to the true top, and the gap of 1.5 eV is HSE06's by our DFT code.", "With r²SCAN, VASP also relaxed the states that are stable or nearly so in a larger supercell, of 128 atoms whose images lie 16.0 Å apart, and corrected them likewise. That changed their energies by −0.05 eV at −1. HSE06 wasn't run in that cell, and its energies at those charges are given the same changes.", "As the Fermi level rises through the gap, the defect's charge goes from 0 to −1. (0/−1) is shallow: no deeper state of its hole was found, and a hydrogen-like model with a calculated band mass of 0.45 free-electron masses binds it by roughly 0.036 eV. No positive state was found to be stable in the gap.", "Counting from the valence-band top, the study from r²SCAN's energies, in the same gap, has (0/−1) shallow, about 0.036 eV from the valence-band top by a hydrogen-like model.", "At a charge of −1, it has 1 Al at 2.02 Å and 3 Ga at 2.05 Å, where As had 3 Ga at 2.45 Å and 1 Al at 2.45 Å.", "In HSE06 some of the charge is in a band at a charge of 0, so that state is left out.", "The defect's own relaxation in HSE06 gained 0.01 eV at +1 and 0.00 eV at −1.", "The levels on the other site are only for information, and are from r²SCAN's energies in the first supercell, counted from HSE06's valence-band top. On As2 it costs 0.21 eV more in mid-gap, and has (0/−1) shallow, about 0.036 eV from the valence-band top by a hydrogen-like model.", "These further numbers aren't settled. A state at a charge of 0 isn't counted, since some of the charge is in a band. If it is counted, then by HSE06's own states, at +1, 0 and −1, (0/−1) lies 0.03 eV above the valence-band top. The energy of so spread a hole depends on the cell. At its one k-point, the perfect crystal's highest filled level lies 0.19 eV below the valence-band top, and the hole gains up to 0.09 eV by exchange with itself.", "The remaining notes are on the crystal's structure and ground state.", "At its size, the gap in r²SCAN is typically 20 to 40% too narrow, by our tests, and can be under half the real one."]}, "run_times": {"this_property": ["Our DFT code, r²SCAN single point (16 atoms, 3×3×3 k-mesh): 10 s on 4 vCPUs (AMD EPYC).", "Our DFT code, HSE06 single point (16 atoms, 4×4×4 k-mesh): 46 s on 16 vCPUs (AMD EPYC).", "Our DFT code, r²SCAN single point with band energies (16 atoms, 4×4×4 k-mesh, bands at 4 k-points): 15 s on 4 vCPUs (AMD EPYC).", "Our DFT code, r²SCAN DFPT Γ-point phonons, permittivity and Born charges with their ground state (16 atoms, 4×4×4 k-mesh, 7×7×7 k-mesh for the density and further k-points of its own for the field's response): 89 s on 16 vCPUs (AMD EPYC).", "pydefect, finite-size charge corrections, 23 runs: 2 s each on 4 vCPUs (AMD EPYC), summing to 46 s.", "Its runs, timed or not, include those on the perfect crystal, and the semilocal search for the defect's structures."]}}